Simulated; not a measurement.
{"step": "CF2CCHC(CF2)O* → CFCCHC(CF2)O* + F*", "face": "θ-CuAl₂(001)", "about": "Part of a network of reactions for the thermal atomic layer deposition of CuAl2 on itself. The slab was cut from the crystal at rev-vdW-DF2's lattice (a = 6.044, c = 4.870 Å), and is 7.1 Å thick, with its lowest 55% of atoms held and Al outermost. In rev-vdW-DF2 it had the lowest surface energy of 29 endings of 9 low-index faces that aren't polar, each in its smallest cell, at chemical potentials midway between those of the film's equilibria with its two neighbouring solids. In rev-vdW-DF2's tests of this slab with Cl, CO and an adatom, a finer k-mesh than the energies' moved an energy of adsorption by up to 0.07 eV (5.8%), a wider cell (where the site was the same) by 0.02 eV (1.8%), and more held layers by 0.10 eV (8.0%), where the percentages are of those energies' mean size. The film is taken to be this form of the crystal, though it may grow in another, or be amorphous.", "method": "Plane-wave PAW DFT in our DFT code. rev-vdW-DF2 made the structures and vibrations, from starts that learned potentials proposed, and r²SCAN+rVV10, optB88-vdW and RPBE are single points on those structures. optB88-vdW is close kin to rev-vdW-DF2, so their agreement shows little, and RPBE has no dispersion, so it binds large fragments too weakly. A star marks what is adsorbed. Each fragment is alone in its cell on a clean face, where a film that grows is crowded and rough. Energies are electronic, with no zero-point energy unless they say so. The slab is Al80Cu30, with its lowest 60 atoms held, in a cell of 1.83 nm² by 25 Å, with a dipole correction. Its k-mesh is 2×2 shifted for structures and 3×3 for energies, which are extrapolated from a Gaussian smearing of 0.2 eV. Each energy had a search for lower electronic states. rev-vdW-DF2's also tested for a magnet, and the other methods have spin only where it found one. Wavenumbers are with the slab held still, so by the reduced mass the stretch of a bond to one of its atoms is too low, by up to about half where that atom is much the lighter. Reactants and products are each at their lowest found, and apart, from runs that aren't among those timed here. Atoms count as bonded within 1.22 times the sum of their covalent radii plus 0.1 Å, and hollows of different stacking aren't told apart.", "search": "The learned potential PET-MAD began 18 scans and 40 guesses with the bonds half made, and refined the lowest, which it also tried at 24 other places. Another learned potential climbed from 32 copies of the lowest tops. DFT tried 2 of the lowest paths, and a lower one may exist. Moves between sites and conformers are taken to be faster than the step. One calculator jumped between all these structures, which is the likely cause of any warning on its trajectory's energy.", "known_errors": ["Against 15 barriers of small molecules on Ru, Rh, Ir and NiAl, derived from measurements (three are those of functionals that match molecular beams, one of them RPBE), the mean absolute error was 0.41 eV (46% of the mean size) in rev-vdW-DF2, 0.50 (55%) in r²SCAN+rVV10, 0.35 (39%) in optB88-vdW and 0.16 (18%) in RPBE. On average rev-vdW-DF2 put the 7 from the gas 0.56 eV (77%) too low, the 5 splittings on the surface 0.29 eV (31%) too low and the 3 recombinations 0.28 eV (22%) too high. In rev-vdW-DF2, 29 differences between them of over 0.2 eV (0.87 on average) were 58% off, and 86% had the right sign. So rev-vdW-DF2 missed our pass mark (0.2 eV and 25%, with differences under 50% off and 85% right in sign). RPBE met it. Trends between faces are barely tested. No measured case had a halogen, a precursor or a large ligand, or was on Mo or a silicide.", "A random 162 steps were searched again on PET-MAD alone, about three times as hard and from another seed. In rev-vdW-DF2 its top was over 0.1 eV lower (about 14% of a typical barrier) in 24, and that much higher in 11. Only 10 of the lower ones were converged saddles that lead to the products, and those were at most 0.5 eV lower.", "As a test of the program alone, VASP made r²SCAN+rVV10 single points on the same structures for 1099 steps of smaller fragments without spin. Its barriers differed from our DFT code's by a mean 0.004 eV (0.6% of their mean size), and by at most 0.03."], "outcome": "The top is a saddle that was converged on DFT's forces, with a negative curvature along its mode. DFT relaxations from its two sides gave the structures before and after it. Those could stop at 0.05 eV/Å, so either may be a shelf and no true minimum.", "top_above_the_reactants_eV": {"rev-vdW-DF2": 0.13, "r²SCAN+rVV10": 0.16, "optB88-vdW": 0.12, "RPBE": 0.17, "range": "0.05 eV, 34% of their mean size (0.04 eV without RPBE)"}, "reaction_energy_eV": {"rev-vdW-DF2": -1.93, "r²SCAN+rVV10": -2.09, "optB88-vdW": -2.04, "RPBE": -1.94, "range": "0.16 eV, 8% of their mean size (0.16 eV without RPBE)", "signs": "agree"}, "rates": {"about": "By transition-state theory, at kT/h over the highest in free energy of the top and the two sides, with no tunnelling, diffusion or count of equivalent paths. Where two fragments meet, a constant is per site, and is to be multiplied by both coverages. The adsorbate's atoms vibrate harmonically on a rigid slab, with imaginary modes and those under 50 cm⁻¹ raised to that, which understates the entropy of what is loosely bound.", "°C": [200, 300, 400], "forward": {"rev-vdW-DF2_zero_point_change_to_the_top_eV": -0.02, "rev-vdW-DF2_prefactor_over_the_top_at_300_°C_per_s": "2.3e+12", "log10_rate_constant_per_s": {"rev-vdW-DF2": [11.1, 11.4, 11.5], "r²SCAN+rVV10": [10.9, 11.1, 11.3], "optB88-vdW": [11.2, 11.4, 11.6], "RPBE": [10.7, 11.0, 11.3], "range": [0.5, 0.4, 0.3], "range_without_RPBE": [0.3, 0.3, 0.3]}}, "backward": {"rev-vdW-DF2_zero_point_change_to_the_top_eV": -0.02, "rev-vdW-DF2_prefactor_over_the_top_at_300_°C_per_s": "7.0e+11", "log10_rate_constant_per_s": {"rev-vdW-DF2": [-9.9, -6.1, -3.5], "r²SCAN+rVV10": [-11.9, -7.8, -4.9], "optB88-vdW": [-11.0, -7.0, -4.2], "RPBE": [-10.4, -6.5, -3.8], "range": [2.0, 1.7, 1.4], "range_without_RPBE": [2.0, 1.7, 1.4]}}}, "in_rev-vdW-DF2": {"apart": {"CF2CCHC(CF2)O*": "O to 2 Al; C to 1 Al (×3); C to 2 Al", "F*": "F to 1 Al", "CFCCHC(CF2)O*": "O to 2 Al; C to 2 Al (×2); C to 1 Al"}, "along_the_path": {"before": {"eV_against_the_top_on_the_structures_mesh": -0.15, "parting_C6–F7_Å": 1.41, "bonded": "O to 2 Al; C to 1 Al (×3); C to 2 Al"}, "top": {"eV_against_the_top_on_the_structures_mesh": 0.0, "parting_C6–F7_Å": 1.56, "bonded": "O to 2 Al; C to 1 Al (×2); C to 2 Al (×2); F to 1 Al"}, "after": {"eV_against_the_top_on_the_structures_mesh": -1.54, "parting_C6–F7_Å": 2.83, "bonded": "O to 1 Al; C to 1 Al (×2); C to 2 Al (×2); F to 1 Al"}}, "at_the_top": {"bonds_to_the_slab_Å": {"O1–Al(s)": [2.02, 2.06], "C3–Al(s)": [2.35], "C5–Al(s)": [1.97, 2.04], "C6–Al(s)": [2.12, 2.52], "F7–Al(s)": [2.38], "C9–Al(s)": [2.19]}, "own_bonds_Å": {"O1–C2": 1.34, "C2–C3": 1.41, "C3–C5": 1.51, "C5–C6": 1.48, "C6–F7": 1.56, "C6–F8": 1.37, "C2–C9": 1.49, "C9–F10": 1.39, "C9–F11": 1.38}, "bader_charge_e": -3.86, "bader_charges_e": {"O1": -1.39, "C2": 0.56, "C3": -0.3, "C5": -1.16, "C6": 0.33, "F7": -0.66, "F8": -0.64, "C9": 0.62, "F10": -0.64, "F11": -0.65}, "work_function_eV": {"clean": 4.06, "with_it": 4.68}, "largest_move_of_a_slab_atom_Å": 0.59, "wavenumbers_cm-1": "101i 66 117 147 164 168 181 192 195 263 300 315 360 383 404 485 529 559 578 678 716 746 782 848 900 982 1011 1020 1105 1171 1251 1389 3009", "structure_Å": "O1 0.00 0.00 1.64; C2 1.04 0.68 2.14; C3 1.04 2.08 2.05; H4 1.73 2.63 2.70; C5 -0.13 2.73 1.35; C6 -1.25 3.47 1.97; F7 -0.67 4.89 2.27; F8 -1.63 3.06 3.23; C9 2.25 -0.16 2.37; F10 1.94 -1.29 3.11; F11 3.21 0.53 3.09; Al(s) -0.80 1.26 0.22; Al(s) -0.11 -1.46 0.24; Al(s) 2.39 2.08 0.13; Al(s) 0.24 4.35 0.15; Al(s) -2.72 3.76 0.47; Al(s) 2.91 -0.81 0.39"}}, "notes": ["Whatever has over nine atoms other than H is in a wider cell than the rest. Each energy is taken against its own cell's clean slab."], "run_times": ["a search for a fragment's poses with the learned potential PET-MAD (121 atoms): 1,446 s on 16 vCPUs (AMD EPYC).", "a search for a step's saddles with the learned potential PET-MAD (121 atoms): 1,901 s on 16 vCPUs (AMD EPYC).", "rev-vdW-DF2 search for a saddle and its ends in our DFT code, with the learned potential PET-MAD choosing the steps, 2 runs (121 atoms): 717 to 1,695 s each on 16 vCPUs (AMD EPYC).", "rev-vdW-DF2 relaxation of a slab in our DFT code (110 atoms): 31 s on 16 vCPUs (AMD EPYC).", "rev-vdW-DF2 single point on a slab in our DFT code, with a search for lower electronic states, 3 runs (110 to 121 atoms): 31 to 341 s each on 16 vCPUs (AMD EPYC).", "r²SCAN+rVV10 single point on a slab in our DFT code, with a search for lower electronic states, 2 runs (110 to 121 atoms): 165 to 345 s each on 16 vCPUs (AMD EPYC).", "optB88-vdW single point on a slab in our DFT code, with a search for lower electronic states, 2 runs (110 to 121 atoms): 66 to 108 s each on 16 vCPUs (AMD EPYC).", "RPBE single point on a slab in our DFT code, with a search for lower electronic states, 2 runs (110 to 121 atoms): 41 to 106 s each on 16 vCPUs (AMD EPYC).", "searches for saddles and their ends with a learned potential, and not DFT (121 atoms): 26 s on one shared H100.", "rev-vdW-DF2 force constants of an adsorbate by finite differences in our DFT code, 2 runs (121 atoms): 1,124 to 1,172 s each on 16 vCPUs (AMD EPYC)."]}